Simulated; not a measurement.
{"formula": "TiGeO3", "space_group": "I4/m", "property": "Seebeck coefficient against doping and temperature", "of": {"carriers": "holes"}, "method": {"name": "Boltzmann equation at a constant relaxation time, on r²SCAN+U's bands with spin–orbit coupling and without rVV10", "program": "The DFT code and BoltzTraP2 26.3.1", "known_error": "In our only tests with gaps over 1 eV in r²SCAN, on three oxides and TiCoSb, whose gaps reach 2.2 eV, it fell short of all 14 measured coefficients, typically by a third. Our checks add no k-points between the lines that a note describes, so a value can occasionally be off by several times what they show, above all where many bands cross near an edge, as in a supercell."}, "notes": ["Each mass is that of one parabolic band with as many holes and the same conductivity or Seebeck coefficient.", "The values without an axis are for grains of all orientations side by side.", "While one sign of carrier conducts, the coefficient depends on how the relaxation time changes with energy, and not on its length. The second set of values has scattering in proportion to the density of states, which in doped crystals missed measurements by more, nearly always falling short, and sometimes had the wrong sign.", "Doping only moves the Fermi level in the static crystal's bands, which is crude at 10²¹ per cm³. Phonon drag and polarons are left out, and whether the crystal can be so doped or so heated isn't calculated.", "The remaining notes are on the crystal's structure and ground state.", "In our tests on oxides, the gap in r²SCAN with a U missed measured ones by 0.5 eV on average, and was about as often too wide as too narrow."], "caution": "Some of these results are doubtful; see the notes after them.", "values": {"net_doping_per_cm3": [1e+18, 1e+19, 1e+20, 1e+21], "seebeck_coefficient_microvolt_per_K": {"300 K": [518, 322, 147, 73], "600 K": [652, 455, 269, 140], "900 K": [749, 551, 357, 190]}, "seebeck_coefficient_with_scattering_by_density_of_states_microvolt_per_K": {"300 K": [460, 265, 92, -25], "600 K": [562, 365, 175, 21], "900 K": [640, 442, 247, 73]}, "seebeck_coefficient_by_axis_microvolt_per_K": {"a": {"300 K": [522, 326, 151, 66], "600 K": [649, 452, 264, 125], "900 K": [734, 536, 341, 169]}, "c": {"300 K": [503, 307, 131, 109], "600 K": [665, 468, 288, 197], "900 K": [799, 601, 409, 250]}}, "conductivity_over_relaxation_time_1e18_per_ohm_m_s": {"300 K": [0.022, 0.22, 2.1, 13], "600 K": [0.016, 0.16, 1.5, 10], "900 K": [0.01, 0.1, 0.99, 7.9]}, "conductivity_over_relaxation_time_by_axis_1e18_per_ohm_m_s": {"a": {"300 K": [0.026, 0.26, 2.5, 16], "600 K": [0.019, 0.19, 1.8, 12], "900 K": [0.012, 0.12, 1.1, 8.8]}, "c": {"300 K": [0.014, 0.14, 1.2, 6.1], "600 K": [0.0095, 0.094, 0.88, 6.5], "900 K": [0.0072, 0.072, 0.7, 6.3]}}, "undoped_seebeck_coefficient_microvolt_per_K": {"900 K": -394}, "undoped_seebeck_coefficient_with_scattering_by_density_of_states_microvolt_per_K": {"900 K": -588}, "undoped_seebeck_coefficient_by_axis_microvolt_per_K": {"a": {"900 K": 434}, "c": {"900 K": -946}}, "undoped_conductivity_over_relaxation_time_1e18_per_ohm_m_s": {"900 K": 2e-05}, "undoped_conductivity_over_relaxation_time_by_axis_1e18_per_ohm_m_s": {"a": {"900 K": 1.2e-05}, "c": {"900 K": 3.6e-05}}, "undoped_carriers_of_each_sign_per_cm3": {"900 K": 650000000000000.0}, "fermi_level_below_the_valence_band_top_eV": {"300 K": [-0.09, -0.03, 0.05, 0.19], "600 K": [-0.25, -0.14, -0.01, 0.15], "900 K": [-0.47, -0.29, -0.11, 0.09]}, "conductivity_mass_in_electron_masses": {"300 K": [1.3, 1.3, 1.4, 2.2], "600 K": [1.8, 1.8, 1.9, 2.8], "900 K": [2.7, 2.8, 2.8, 3.5]}, "seebeck_mass_in_electron_masses": {"300 K": [1.2, 1.2, 1.3, 2.5], "600 K": [1.7, 1.7, 1.8, 2.8], "900 K": [2.4, 2.4, 2.5, 2.9]}, "highest_power_factor_over_relaxation_time_1e10_W_per_m_K2_s": {"300 K": 6.8, "600 K": 20, "900 K": 29}, "doping_at_that_power_factor_per_cm3": {"300 K": 1e+21, "600 K": 1e+21, "900 K": 1e+21}, "seebeck_coefficient_at_that_power_factor_microvolt_per_K": {"300 K": 73, "600 K": 140, "900 K": 190}, "with_a_coefficient_of_at_least_100_microvolt_per_K": {"highest_power_factor_over_relaxation_time_1e10_W_per_m_K2_s": {"300 K": 4.6}, "doping_at_that_power_factor_per_cm3": {"300 K": 2e+20}, "seebeck_coefficient_at_that_power_factor_microvolt_per_K": {"300 K": 100}}, "gap_of_these_bands_eV": 2.02}, "structure": {"cell": {"a": 12.173, "c": 3.691}, "sites": [["Ti", "8h", 0.0351, 0.3535, 0], ["Ge", "8h", 0.3118, 0.3607, 0], ["O", "8h", 0.0547, 0.763, 0], ["O", "8h", 0.1048, 0.5259, 0], ["O", "8h", 0.1744, 0.2959, 0]], "relaxed_in": "r²SCAN+U+rVV10 (U = 1.4 eV on Ti)", "starting_structure": "a guess, made by putting other elements into another crystal's structure, and relaxing or resizing it with learned potentials"}, "ground_state": {"method": "r²SCAN+U+rVV10", "program": "dft", "energy_above_hull_meV_per_atom": 195, "magnetic_order": "none"}, "notes_on_the_results": {"notes": ["Those differ slightly, which adds to the error of any difference between the runs, and can by itself fail a check.", "The bands have a gap of 2.02 eV, against a gap of 2.03 eV without spin–orbit coupling.", "Within 0.3 eV of their top, the valence bands have maxima at the zone-boundary point k = (1, 0, 0) (one valley), at the zone-boundary point k = (0.5, 0.5, 0.5) (one valley, 0.23 eV lower) and at the zone-boundary point k = (0.5, 0, 0.5) (one valley, 0.27 eV lower). Here k is in the reciprocal axes of the conventional cell. Valleys with a barrier of under 15 meV between them count as one. Where two bands cross, the interpolation can make the crossing look like a valley.", "The sums count the calculated bands' states within 1.2 eV of the band edges, with BoltzTraP2's limit on the Fermi function's argument (fd._FD_XMAX) set to 60. For the second set, our script finds the mean squared velocity at each energy in bins of 0.005 meV, on up to eight randomly shifted k-meshes.", "BoltzTraP2 interpolated the bands from 335 k-points that symmetry leaves distinct, and misses further points near the edges by about 1 meV. The crystal's lattice planes lie up to 8.6 Å apart, so each k-point near a band edge was put on a line of 12 across the zone, at right angles to those planes. As a check, the sums were repeated with lines of half as many, with other random shifts. That changes the given tables of Seebeck coefficients and conductivities by 3% or less, with a coefficient's size taken as at least 86 μV/K and at most 500.", "The undoped values hang on the gap, and the coefficient above all on the assumption that electrons and holes have the same relaxation time. At 900 K they hold only for a perfect crystal, since a real one's defects can outnumber so few carriers. At 300 and 600 K so few carriers cross the gap that they aren't given.", "The highest power factor is sought among the dopings of 10¹⁷ to 10²¹ per cm³ that give the coefficient the carriers' own sign, and leave the Fermi level within 0.5 eV of the gap. At 300, 600 and 900 K it is still rising at one of those limits. At 300 K its coefficient is under 100 μV/K in size, so the carriers' own conduction of heat would leave a poor thermoelectric.", "The remaining notes are on the crystal's structure and ground state.", "Another structure of this formula, one from the Materials Project in space group R-3, lies 76 meV per atom below the crystal."]}, "run_times": {"this_property": ["r²SCAN+U single point, 2 runs (20 atoms): 19 s (48 k-points) and 28 s (135 k-points) on 4 vCPUs (Intel Xeon).", "r²SCAN+U single point with band energies (20 atoms, 135 k-points, bands at 36 k-points): 19 s on 16 vCPUs (Intel Xeon).", "r²SCAN+U single point with band energies (20 atoms, 135 k-points, bands at 3 k-points): 20 s on 4 vCPUs (Intel Xeon).", "r²SCAN+U+SOC single point with band energies, 3 runs (20 atoms, 48 k-points): from 10 s (bands at 24 k-points) to 36 s (bands at 76 k-points) on 16 vCPUs, summing to 80 s.", "r²SCAN+U+SOC single point with band energies (20 atoms, 48 k-points, bands at 215 k-points): 6.6 min on 16 vCPUs (Intel Xeon).", "BoltzTraP2, band interpolation and Boltzmann transport, 2 runs (20 atoms, 10 bands): 16 s (194 irreducible k-points) and 21 s (335 irreducible k-points) on 4 vCPUs (AMD EPYC).", "BoltzTraP2, band interpolation and search for valleys (20 atoms, 10 bands, 126 irreducible k-points): 3 s on 4 vCPUs (AMD EPYC).", "Together these used 2.3 vCPU-hours."]}}